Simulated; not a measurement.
{"series": "On β-Si₃N₄(0001) with 6.0 F and 6.0 NH per nm², HL hands one L to one Si atom, and leaves with one of the surface's halogen atoms", "what_changes": "the ligand L", "about": "These values are gathered from the members' own records, and the series may have further members that aren't given here. A pair of members is compared in the methods that have both. The methods disagree on it if two put it in opposite orders, each by more than any stated margin, and it's otherwise too close to tell if one is within that margin. Signs are counted likewise. A percentage is null where the mean size is within the margin. Agreement between methods doesn't show that they're right.", "quantities": [{"quantity": "the barrier from the lowest earlier minimum on the surface to the saddle, in eV", "methods_and_checks": [{"for": ["Br", "Cl", "acac"], "about": "A model of a step in thermal atomic layer etching. Materials and reagents are varied systematically, so this pair needn't be a known or workable etch. A star marks what is bound to the surface. Each gas is the one written molecule, though some would condense or form dimers, as those of Al and Ga do strongly. Plane-wave PAW DFT on slabs in the DFT code, with no zero-point terms. A learned potential proposed the structures, r²SCAN+rVV10 converged them, and any other method is a single point on those. This sort missed our check against the temperatures at which chlorosilanes begin to exchange Cl for F on fluoride powders, which tests only an order. Over 14 cases, the path's highest point over the free reagent in r²SCAN+rVV10 put 16 of 22 like pairs (73%) in the measured order, where the mark was 75% and chance gives 50%. No other reagent or sort of surface was tested. Si(CH₃)₄, which doesn't react, lay above SiCl₄ on 5 of the 5 fluorides that have both values, where the mark was 5 of 6. No single step's measured barrier was found. RPBE has no dispersion term, so can put a state that dispersion binds, as it does a large adsorbed molecule, far too high. The methods' agreement is therefore also counted without it. A value “on a cluster” is a hybrid's on the slab, corrected to the named method on a cluster that is cut from it, and so isn't independent of that hybrid's. A search with twice the effort and another seed led DFT to a highest saddle or a product over 0.1 eV lower in 8 of 28 repeated cases (by up to 1.19 eV), and to another sort of outcome in 3. On bare oxides alone, it found a lower one in 4 of 7. "}, {"for": ["hfac"], "about": "A model of a step in thermal atomic layer etching. Materials and reagents are varied systematically, so this pair needn't be a known or workable etch. A star marks what is bound to the surface. Each gas is the one written molecule, though some would condense or form dimers, as those of Al and Ga do strongly. Plane-wave PAW DFT on slabs in the DFT code, with no zero-point terms. A learned potential proposed the structures, r²SCAN+rVV10 converged them, and any other method is a single point on those. This sort missed our check against the temperatures at which chlorosilanes begin to exchange Cl for F on fluoride powders, which tests only an order. Over 14 cases, the path's highest point over the free reagent in r²SCAN+rVV10 put 16 of 22 like pairs (73%) in the measured order, where the mark was 75% and chance gives 50%. No other reagent or sort of surface was tested. Si(CH₃)₄, which doesn't react, lay above SiCl₄ on 5 of the 5 fluorides that have both values, where the mark was 5 of 6. No single step's measured barrier was found. RPBE has no dispersion term, so can put a state that dispersion binds, as it does a large adsorbed molecule, far too high. The methods' agreement is therefore also counted without it. A search with twice the effort and another seed led DFT to a highest saddle or a product over 0.1 eV lower in 8 of 28 repeated cases (by up to 1.19 eV), and to another sort of outcome in 3. On bare oxides alone, it found a lower one in 4 of 7. "}], "members": [{"member": "Br", "note": "F* + HBr → Br* + HF. H goes to a terminal F of the same Si atom. Its own record lists a doubt.", "r²SCAN+rVV10": 2.11, "CCSD(T) on a cluster": 2.4, "HSE06-D3(BJ)": 2.15, "rev-vdW-DF2": 1.99, "RPBE": 2.16, "ωB97M-V": 2.23}, {"member": "Cl", "note": "F* + HCl → Cl* + HF. H goes to a terminal F of the same Si atom. Its own record lists a doubt.", "r²SCAN+rVV10": 2.13, "CCSD(T) on a cluster": 2.41, "HSE06-D3(BJ)": 2.18, "rev-vdW-DF2": 2.0, "RPBE": 2.17, "ωB97M-V": 2.23}, {"member": "acac", "note": "F* + Hacac → acac* + HF. acac is acetylacetonate. H goes to a terminal F of the same Si atom. Its own record lists a doubt.", "r²SCAN+rVV10": 2.08, "CCSD(T) on a cluster": 2.28, "HSE06-D3(BJ)": 2.14, "rev-vdW-DF2": 1.98, "RPBE": 2.34, "ωB97M-V": 2.13}, {"member": "hfac", "note": "F* + Hhfac → hfac* + HF. hfac is hexafluoroacetylacetonate. H goes to a terminal F of the same Si atom. Its own record lists a doubt.", "r²SCAN+rVV10": 2.18, "HSE06-D3(BJ)": 2.27, "rev-vdW-DF2": 2.12, "RPBE": 2.61, "ωB97M-V": 2.23}], "agreement": {"margin": 0.03, "all methods but CCSD(T) on a cluster and RPBE": {"on_each_member's_sign": {"agree": 4, "disagree": 0}, "on_each_pair's_order": {"agree": 1, "disagree": 0, "too_close_to_tell": 5}}, "all methods": {"on_each_member's_sign": {"agree": 4, "disagree": 0}, "on_each_pair's_order": {"agree": 1, "disagree": 2, "too_close_to_tell": 3}}, "HSE06-D3(BJ) against r²SCAN+rVV10": {"on_each_member's_sign": {"agree": 4, "disagree": 0}, "on_each_pair's_order": {"agree": 4, "disagree": 0, "too_close_to_tell": 2}, "mean_difference": 0.06, "mean_absolute_difference_as_percent_of_the_mean_size": 2.8, "mean_absolute_difference_in_changes_between_members_as_percent_of_their_mean_size": 50.0}, "rev-vdW-DF2 against r²SCAN+rVV10": {"on_each_member's_sign": {"agree": 4, "disagree": 0}, "on_each_pair's_order": {"agree": 3, "disagree": 0, "too_close_to_tell": 3}, "mean_difference": -0.102, "mean_absolute_difference_as_percent_of_the_mean_size": 4.8, "mean_absolute_difference_in_changes_between_members_as_percent_of_their_mean_size": 71.9}, "ωB97M-V against r²SCAN+rVV10": {"on_each_member's_sign": {"agree": 4, "disagree": 0}, "on_each_pair's_order": {"agree": 2, "disagree": 0, "too_close_to_tell": 4}, "mean_difference": 0.08, "mean_absolute_difference_as_percent_of_the_mean_size": 3.8, "mean_absolute_difference_in_changes_between_members_as_percent_of_their_mean_size": 81.3}, "RPBE against r²SCAN+rVV10": {"on_each_member's_sign": {"agree": 4, "disagree": 0}, "on_each_pair's_order": {"agree": 3, "disagree": 1, "too_close_to_tell": 2}, "mean_difference": 0.195, "mean_absolute_difference_as_percent_of_the_mean_size": 9.2, "mean_absolute_difference_in_changes_between_members_as_percent_of_their_mean_size": 431.2}, "CCSD(T) on a cluster against r²SCAN+rVV10": {"on_each_member's_sign": {"agree": 3, "disagree": 0}, "on_each_pair's_order": {"agree": 1, "disagree": 0, "too_close_to_tell": 2}, "mean_difference": 0.257, "mean_absolute_difference_as_percent_of_the_mean_size": 12.2, "mean_absolute_difference_in_changes_between_members_as_percent_of_their_mean_size": 180.0}}}, {"quantity": "the largest rise on the whole way from the reactants to the products, any desorption included, in eV", "methods_and_checks": [{"for": ["Br", "Cl", "acac"], "about": "A model of a step in thermal atomic layer etching. Materials and reagents are varied systematically, so this pair needn't be a known or workable etch. A star marks what is bound to the surface. Each gas is the one written molecule, though some would condense or form dimers, as those of Al and Ga do strongly. Plane-wave PAW DFT on slabs in the DFT code, with no zero-point terms. A learned potential proposed the structures, r²SCAN+rVV10 converged them, and any other method is a single point on those. This sort missed our check against the temperatures at which chlorosilanes begin to exchange Cl for F on fluoride powders, which tests only an order. Over 14 cases, the path's highest point over the free reagent in r²SCAN+rVV10 put 16 of 22 like pairs (73%) in the measured order, where the mark was 75% and chance gives 50%. No other reagent or sort of surface was tested. Si(CH₃)₄, which doesn't react, lay above SiCl₄ on 5 of the 5 fluorides that have both values, where the mark was 5 of 6. No single step's measured barrier was found. RPBE has no dispersion term, so can put a state that dispersion binds, as it does a large adsorbed molecule, far too high. The methods' agreement is therefore also counted without it. A value “on a cluster” is a hybrid's on the slab, corrected to the named method on a cluster that is cut from it, and so isn't independent of that hybrid's. A search with twice the effort and another seed led DFT to a highest saddle or a product over 0.1 eV lower in 8 of 28 repeated cases (by up to 1.19 eV), and to another sort of outcome in 3. On bare oxides alone, it found a lower one in 4 of 7. "}, {"for": ["hfac"], "about": "A model of a step in thermal atomic layer etching. Materials and reagents are varied systematically, so this pair needn't be a known or workable etch. A star marks what is bound to the surface. Each gas is the one written molecule, though some would condense or form dimers, as those of Al and Ga do strongly. Plane-wave PAW DFT on slabs in the DFT code, with no zero-point terms. A learned potential proposed the structures, r²SCAN+rVV10 converged them, and any other method is a single point on those. This sort missed our check against the temperatures at which chlorosilanes begin to exchange Cl for F on fluoride powders, which tests only an order. Over 14 cases, the path's highest point over the free reagent in r²SCAN+rVV10 put 16 of 22 like pairs (73%) in the measured order, where the mark was 75% and chance gives 50%. No other reagent or sort of surface was tested. Si(CH₃)₄, which doesn't react, lay above SiCl₄ on 5 of the 5 fluorides that have both values, where the mark was 5 of 6. No single step's measured barrier was found. RPBE has no dispersion term, so can put a state that dispersion binds, as it does a large adsorbed molecule, far too high. The methods' agreement is therefore also counted without it. A search with twice the effort and another seed led DFT to a highest saddle or a product over 0.1 eV lower in 8 of 28 repeated cases (by up to 1.19 eV), and to another sort of outcome in 3. On bare oxides alone, it found a lower one in 4 of 7. "}], "members": [{"member": "Br", "note": "F* + HBr → Br* + HF. H goes to a terminal F of the same Si atom. Its own record lists a doubt.", "r²SCAN+rVV10": 2.11, "CCSD(T) on a cluster": 2.4, "HSE06-D3(BJ)": 2.15, "rev-vdW-DF2": 1.99, "RPBE": 2.26, "ωB97M-V": 2.23}, {"member": "Cl", "note": "F* + HCl → Cl* + HF. H goes to a terminal F of the same Si atom. Its own record lists a doubt.", "r²SCAN+rVV10": 2.13, "CCSD(T) on a cluster": 2.41, "HSE06-D3(BJ)": 2.18, "rev-vdW-DF2": 2.0, "RPBE": 2.26, "ωB97M-V": 2.23}, {"member": "acac", "note": "F* + Hacac → acac* + HF. acac is acetylacetonate. H goes to a terminal F of the same Si atom. Its own record lists a doubt.", "r²SCAN+rVV10": 2.08, "CCSD(T) on a cluster": 2.28, "HSE06-D3(BJ)": 2.14, "rev-vdW-DF2": 1.98, "RPBE": 2.59, "ωB97M-V": 2.13}, {"member": "hfac", "note": "F* + Hhfac → hfac* + HF. hfac is hexafluoroacetylacetonate. H goes to a terminal F of the same Si atom. Its own record lists a doubt.", "r²SCAN+rVV10": 2.18, "HSE06-D3(BJ)": 2.27, "rev-vdW-DF2": 2.12, "RPBE": 2.93, "ωB97M-V": 2.23}], "agreement": {"margin": 0.03, "all methods but CCSD(T) on a cluster and RPBE": {"on_each_member's_sign": {"agree": 4, "disagree": 0}, "on_each_pair's_order": {"agree": 1, "disagree": 0, "too_close_to_tell": 5}}, "all methods": {"on_each_member's_sign": {"agree": 4, "disagree": 0}, "on_each_pair's_order": {"agree": 1, "disagree": 2, "too_close_to_tell": 3}}, "HSE06-D3(BJ) against r²SCAN+rVV10": {"on_each_member's_sign": {"agree": 4, "disagree": 0}, "on_each_pair's_order": {"agree": 4, "disagree": 0, "too_close_to_tell": 2}, "mean_difference": 0.06, "mean_absolute_difference_as_percent_of_the_mean_size": 2.8, "mean_absolute_difference_in_changes_between_members_as_percent_of_their_mean_size": 50.0}, "rev-vdW-DF2 against r²SCAN+rVV10": {"on_each_member's_sign": {"agree": 4, "disagree": 0}, "on_each_pair's_order": {"agree": 3, "disagree": 0, "too_close_to_tell": 3}, "mean_difference": -0.102, "mean_absolute_difference_as_percent_of_the_mean_size": 4.8, "mean_absolute_difference_in_changes_between_members_as_percent_of_their_mean_size": 71.9}, "ωB97M-V against r²SCAN+rVV10": {"on_each_member's_sign": {"agree": 4, "disagree": 0}, "on_each_pair's_order": {"agree": 2, "disagree": 0, "too_close_to_tell": 4}, "mean_difference": 0.08, "mean_absolute_difference_as_percent_of_the_mean_size": 3.8, "mean_absolute_difference_in_changes_between_members_as_percent_of_their_mean_size": 81.3}, "RPBE against r²SCAN+rVV10": {"on_each_member's_sign": {"agree": 4, "disagree": 0}, "on_each_pair's_order": {"agree": 3, "disagree": 1, "too_close_to_tell": 2}, "mean_difference": 0.385, "mean_absolute_difference_as_percent_of_the_mean_size": 18.1, "mean_absolute_difference_in_changes_between_members_as_percent_of_their_mean_size": 693.7}, "CCSD(T) on a cluster against r²SCAN+rVV10": {"on_each_member's_sign": {"agree": 3, "disagree": 0}, "on_each_pair's_order": {"agree": 1, "disagree": 0, "too_close_to_tell": 2}, "mean_difference": 0.257, "mean_absolute_difference_as_percent_of_the_mean_size": 12.2, "mean_absolute_difference_in_changes_between_members_as_percent_of_their_mean_size": 180.0}}}, {"quantity": "the saddle's energy from the gas, in eV", "methods_and_checks": [{"for": ["Br", "Cl", "acac"], "about": "A model of a step in thermal atomic layer etching. Materials and reagents are varied systematically, so this pair needn't be a known or workable etch. A star marks what is bound to the surface. Each gas is the one written molecule, though some would condense or form dimers, as those of Al and Ga do strongly. Plane-wave PAW DFT on slabs in the DFT code, with no zero-point terms. A learned potential proposed the structures, r²SCAN+rVV10 converged them, and any other method is a single point on those. This sort missed our check against the temperatures at which chlorosilanes begin to exchange Cl for F on fluoride powders, which tests only an order. Over 14 cases, the path's highest point over the free reagent in r²SCAN+rVV10 put 16 of 22 like pairs (73%) in the measured order, where the mark was 75% and chance gives 50%. No other reagent or sort of surface was tested. Si(CH₃)₄, which doesn't react, lay above SiCl₄ on 5 of the 5 fluorides that have both values, where the mark was 5 of 6. No single step's measured barrier was found. RPBE has no dispersion term, so can put a state that dispersion binds, as it does a large adsorbed molecule, far too high. The methods' agreement is therefore also counted without it. A value “on a cluster” is a hybrid's on the slab, corrected to the named method on a cluster that is cut from it, and so isn't independent of that hybrid's. A search with twice the effort and another seed led DFT to a highest saddle or a product over 0.1 eV lower in 8 of 28 repeated cases (by up to 1.19 eV), and to another sort of outcome in 3. On bare oxides alone, it found a lower one in 4 of 7. "}, {"for": ["hfac"], "about": "A model of a step in thermal atomic layer etching. Materials and reagents are varied systematically, so this pair needn't be a known or workable etch. A star marks what is bound to the surface. Each gas is the one written molecule, though some would condense or form dimers, as those of Al and Ga do strongly. Plane-wave PAW DFT on slabs in the DFT code, with no zero-point terms. A learned potential proposed the structures, r²SCAN+rVV10 converged them, and any other method is a single point on those. This sort missed our check against the temperatures at which chlorosilanes begin to exchange Cl for F on fluoride powders, which tests only an order. Over 14 cases, the path's highest point over the free reagent in r²SCAN+rVV10 put 16 of 22 like pairs (73%) in the measured order, where the mark was 75% and chance gives 50%. No other reagent or sort of surface was tested. Si(CH₃)₄, which doesn't react, lay above SiCl₄ on 5 of the 5 fluorides that have both values, where the mark was 5 of 6. No single step's measured barrier was found. RPBE has no dispersion term, so can put a state that dispersion binds, as it does a large adsorbed molecule, far too high. The methods' agreement is therefore also counted without it. A search with twice the effort and another seed led DFT to a highest saddle or a product over 0.1 eV lower in 8 of 28 repeated cases (by up to 1.19 eV), and to another sort of outcome in 3. On bare oxides alone, it found a lower one in 4 of 7. "}], "members": [{"member": "Br", "note": "F* + HBr → Br* + HF. H goes to a terminal F of the same Si atom. Its own record lists a doubt.", "r²SCAN+rVV10": 1.86, "CCSD(T) on a cluster": 2.13, "HSE06-D3(BJ)": 1.86, "rev-vdW-DF2": 1.78, "RPBE": 2.26, "ωB97M-V": 1.97}, {"member": "Cl", "note": "F* + HCl → Cl* + HF. H goes to a terminal F of the same Si atom. Its own record lists a doubt.", "r²SCAN+rVV10": 1.86, "CCSD(T) on a cluster": 2.15, "HSE06-D3(BJ)": 1.9, "rev-vdW-DF2": 1.78, "RPBE": 2.26, "ωB97M-V": 1.98}, {"member": "acac", "note": "F* + Hacac → acac* + HF. acac is acetylacetonate. H goes to a terminal F of the same Si atom. Its own record lists a doubt.", "r²SCAN+rVV10": 1.46, "CCSD(T) on a cluster": 1.63, "HSE06-D3(BJ)": 1.56, "rev-vdW-DF2": 1.49, "RPBE": 2.59, "ωB97M-V": 1.48}, {"member": "hfac", "note": "F* + Hhfac → hfac* + HF. hfac is hexafluoroacetylacetonate. H goes to a terminal F of the same Si atom. Its own record lists a doubt.", "r²SCAN+rVV10": 1.55, "HSE06-D3(BJ)": 1.75, "rev-vdW-DF2": 1.66, "RPBE": 2.93, "ωB97M-V": 1.59}], "agreement": {"margin": 0.03, "all methods but CCSD(T) on a cluster and RPBE": {"on_each_member's_sign": {"agree": 4, "disagree": 0}, "on_each_pair's_order": {"agree": 5, "disagree": 0, "too_close_to_tell": 1}}, "all methods": {"on_each_member's_sign": {"agree": 4, "disagree": 0}, "on_each_pair's_order": {"agree": 1, "disagree": 4, "too_close_to_tell": 1}}, "HSE06-D3(BJ) against r²SCAN+rVV10": {"on_each_member's_sign": {"agree": 4, "disagree": 0}, "on_each_pair's_order": {"agree": 5, "disagree": 0, "too_close_to_tell": 1}, "mean_difference": 0.085, "mean_absolute_difference_as_percent_of_the_mean_size": 5.1, "mean_absolute_difference_in_changes_between_members_as_percent_of_their_mean_size": 43.7}, "rev-vdW-DF2 against r²SCAN+rVV10": {"on_each_member's_sign": {"agree": 4, "disagree": 0}, "on_each_pair's_order": {"agree": 5, "disagree": 0, "too_close_to_tell": 1}, "mean_difference": -0.005, "mean_absolute_difference_as_percent_of_the_mean_size": 4.5, "mean_absolute_difference_in_changes_between_members_as_percent_of_their_mean_size": 45.0}, "ωB97M-V against r²SCAN+rVV10": {"on_each_member's_sign": {"agree": 4, "disagree": 0}, "on_each_pair's_order": {"agree": 5, "disagree": 0, "too_close_to_tell": 1}, "mean_difference": 0.0725, "mean_absolute_difference_as_percent_of_the_mean_size": 4.3, "mean_absolute_difference_in_changes_between_members_as_percent_of_their_mean_size": 24.5}, "RPBE against r²SCAN+rVV10": {"on_each_member's_sign": {"agree": 4, "disagree": 0}, "on_each_pair's_order": {"agree": 1, "disagree": 4, "too_close_to_tell": 1}, "mean_difference": 0.827, "mean_absolute_difference_as_percent_of_the_mean_size": 49.2, "mean_absolute_difference_in_changes_between_members_as_percent_of_their_mean_size": 243.0}, "CCSD(T) on a cluster against r²SCAN+rVV10": {"on_each_member's_sign": {"agree": 3, "disagree": 0}, "on_each_pair's_order": {"agree": 2, "disagree": 0, "too_close_to_tell": 1}, "mean_difference": 0.243, "mean_absolute_difference_as_percent_of_the_mean_size": 14.1, "mean_absolute_difference_in_changes_between_members_as_percent_of_their_mean_size": 30.0}}}, {"quantity": "the adsorption energy, in eV", "methods_and_checks": [{"for": ["Br", "Cl", "acac"], "about": "A model of a step in thermal atomic layer etching. Materials and reagents are varied systematically, so this pair needn't be a known or workable etch. A star marks what is bound to the surface. Each gas is the one written molecule, though some would condense or form dimers, as those of Al and Ga do strongly. Plane-wave PAW DFT on slabs in the DFT code, with no zero-point terms. A learned potential proposed the structures, r²SCAN+rVV10 converged them, and any other method is a single point on those. This sort missed our check against the temperatures at which chlorosilanes begin to exchange Cl for F on fluoride powders, which tests only an order. Over 14 cases, the path's highest point over the free reagent in r²SCAN+rVV10 put 16 of 22 like pairs (73%) in the measured order, where the mark was 75% and chance gives 50%. No other reagent or sort of surface was tested. Si(CH₃)₄, which doesn't react, lay above SiCl₄ on 5 of the 5 fluorides that have both values, where the mark was 5 of 6. No single step's measured barrier was found. RPBE has no dispersion term, so can put a state that dispersion binds, as it does a large adsorbed molecule, far too high. The methods' agreement is therefore also counted without it. A value “on a cluster” is a hybrid's on the slab, corrected to the named method on a cluster that is cut from it, and so isn't independent of that hybrid's. A search with twice the effort and another seed led DFT to a highest saddle or a product over 0.1 eV lower in 8 of 28 repeated cases (by up to 1.19 eV), and to another sort of outcome in 3. On bare oxides alone, it found a lower one in 4 of 7. "}, {"for": ["hfac"], "about": "A model of a step in thermal atomic layer etching. Materials and reagents are varied systematically, so this pair needn't be a known or workable etch. A star marks what is bound to the surface. Each gas is the one written molecule, though some would condense or form dimers, as those of Al and Ga do strongly. Plane-wave PAW DFT on slabs in the DFT code, with no zero-point terms. A learned potential proposed the structures, r²SCAN+rVV10 converged them, and any other method is a single point on those. This sort missed our check against the temperatures at which chlorosilanes begin to exchange Cl for F on fluoride powders, which tests only an order. Over 14 cases, the path's highest point over the free reagent in r²SCAN+rVV10 put 16 of 22 like pairs (73%) in the measured order, where the mark was 75% and chance gives 50%. No other reagent or sort of surface was tested. Si(CH₃)₄, which doesn't react, lay above SiCl₄ on 5 of the 5 fluorides that have both values, where the mark was 5 of 6. No single step's measured barrier was found. RPBE has no dispersion term, so can put a state that dispersion binds, as it does a large adsorbed molecule, far too high. The methods' agreement is therefore also counted without it. A search with twice the effort and another seed led DFT to a highest saddle or a product over 0.1 eV lower in 8 of 28 repeated cases (by up to 1.19 eV), and to another sort of outcome in 3. On bare oxides alone, it found a lower one in 4 of 7. "}], "members": [{"member": "Br", "note": "F* + HBr → Br* + HF. Its own record lists a doubt.", "r²SCAN+rVV10": -0.25, "CCSD(T) on a cluster": -0.27, "HSE06-D3(BJ)": -0.29, "rev-vdW-DF2": -0.21, "RPBE": 0.11, "ωB97M-V": -0.26}, {"member": "Cl", "note": "F* + HCl → Cl* + HF. Its own record lists a doubt.", "r²SCAN+rVV10": -0.26, "CCSD(T) on a cluster": -0.26, "HSE06-D3(BJ)": -0.28, "rev-vdW-DF2": -0.22, "RPBE": 0.09, "ωB97M-V": -0.25}, {"member": "acac", "note": "F* + Hacac → acac* + HF. acac is acetylacetonate. Its own record lists a doubt.", "r²SCAN+rVV10": -0.62, "CCSD(T) on a cluster": -0.65, "HSE06-D3(BJ)": -0.58, "rev-vdW-DF2": -0.49, "RPBE": 0.25, "ωB97M-V": -0.65}, {"member": "hfac", "note": "F* + Hhfac → hfac* + HF. hfac is hexafluoroacetylacetonate. Its own record lists a doubt.", "r²SCAN+rVV10": -0.63, "HSE06-D3(BJ)": -0.51, "rev-vdW-DF2": -0.46, "RPBE": 0.32, "ωB97M-V": -0.64}], "agreement": {"margin": 0.03, "all methods but CCSD(T) on a cluster and RPBE": {"on_each_member's_sign": {"agree": 4, "disagree": 0}, "on_each_pair's_order": {"agree": 4, "disagree": 0, "too_close_to_tell": 2}}, "all methods": {"on_each_member's_sign": {"agree": 0, "disagree": 4}, "on_each_pair's_order": {"agree": 0, "disagree": 4, "too_close_to_tell": 2}}, "HSE06-D3(BJ) against r²SCAN+rVV10": {"on_each_member's_sign": {"agree": 4, "disagree": 0}, "on_each_pair's_order": {"agree": 4, "disagree": 0, "too_close_to_tell": 2}, "mean_difference": 0.025, "mean_absolute_difference_as_percent_of_the_mean_size": 12.5, "mean_absolute_difference_in_changes_between_members_as_percent_of_their_mean_size": 36.0}, "rev-vdW-DF2 against r²SCAN+rVV10": {"on_each_member's_sign": {"agree": 4, "disagree": 0}, "on_each_pair's_order": {"agree": 4, "disagree": 0, "too_close_to_tell": 2}, "mean_difference": 0.095, "mean_absolute_difference_as_percent_of_the_mean_size": 21.6, "mean_absolute_difference_in_changes_between_members_as_percent_of_their_mean_size": 32.0}, "ωB97M-V against r²SCAN+rVV10": {"on_each_member's_sign": {"agree": 4, "disagree": 0}, "on_each_pair's_order": {"agree": 4, "disagree": 0, "too_close_to_tell": 2}, "mean_difference": -0.01, "mean_absolute_difference_as_percent_of_the_mean_size": 3.4, "mean_absolute_difference_in_changes_between_members_as_percent_of_their_mean_size": 8.0}, "RPBE against r²SCAN+rVV10": {"on_each_member's_sign": {"agree": 0, "disagree": 4}, "on_each_pair's_order": {"agree": 0, "disagree": 4, "too_close_to_tell": 2}, "mean_difference": 0.632, "mean_absolute_difference_as_percent_of_the_mean_size": 143.7, "mean_absolute_difference_in_changes_between_members_as_percent_of_their_mean_size": 154.0}, "CCSD(T) on a cluster against r²SCAN+rVV10": {"on_each_member's_sign": {"agree": 3, "disagree": 0}, "on_each_pair's_order": {"agree": 2, "disagree": 0, "too_close_to_tell": 1}, "mean_difference": -0.0167, "mean_absolute_difference_as_percent_of_the_mean_size": 4.4, "mean_absolute_difference_in_changes_between_members_as_percent_of_their_mean_size": 8.1}}}, {"quantity": "the reaction energy, in eV", "methods_and_checks": [{"for": ["Br", "Cl", "acac"], "about": "A model of a step in thermal atomic layer etching. Materials and reagents are varied systematically, so this pair needn't be a known or workable etch. A star marks what is bound to the surface. Each gas is the one written molecule, though some would condense or form dimers, as those of Al and Ga do strongly. Plane-wave PAW DFT on slabs in the DFT code, with no zero-point terms. A learned potential proposed the structures, r²SCAN+rVV10 converged them, and any other method is a single point on those. This sort missed our check against the temperatures at which chlorosilanes begin to exchange Cl for F on fluoride powders, which tests only an order. Over 14 cases, the path's highest point over the free reagent in r²SCAN+rVV10 put 16 of 22 like pairs (73%) in the measured order, where the mark was 75% and chance gives 50%. No other reagent or sort of surface was tested. Si(CH₃)₄, which doesn't react, lay above SiCl₄ on 5 of the 5 fluorides that have both values, where the mark was 5 of 6. No single step's measured barrier was found. RPBE has no dispersion term, so can put a state that dispersion binds, as it does a large adsorbed molecule, far too high. The methods' agreement is therefore also counted without it. A value “on a cluster” is a hybrid's on the slab, corrected to the named method on a cluster that is cut from it, and so isn't independent of that hybrid's. A search with twice the effort and another seed led DFT to a highest saddle or a product over 0.1 eV lower in 8 of 28 repeated cases (by up to 1.19 eV), and to another sort of outcome in 3. On bare oxides alone, it found a lower one in 4 of 7. "}, {"for": ["hfac"], "about": "A model of a step in thermal atomic layer etching. Materials and reagents are varied systematically, so this pair needn't be a known or workable etch. A star marks what is bound to the surface. Each gas is the one written molecule, though some would condense or form dimers, as those of Al and Ga do strongly. Plane-wave PAW DFT on slabs in the DFT code, with no zero-point terms. A learned potential proposed the structures, r²SCAN+rVV10 converged them, and any other method is a single point on those. This sort missed our check against the temperatures at which chlorosilanes begin to exchange Cl for F on fluoride powders, which tests only an order. Over 14 cases, the path's highest point over the free reagent in r²SCAN+rVV10 put 16 of 22 like pairs (73%) in the measured order, where the mark was 75% and chance gives 50%. No other reagent or sort of surface was tested. Si(CH₃)₄, which doesn't react, lay above SiCl₄ on 5 of the 5 fluorides that have both values, where the mark was 5 of 6. No single step's measured barrier was found. RPBE has no dispersion term, so can put a state that dispersion binds, as it does a large adsorbed molecule, far too high. The methods' agreement is therefore also counted without it. A search with twice the effort and another seed led DFT to a highest saddle or a product over 0.1 eV lower in 8 of 28 repeated cases (by up to 1.19 eV), and to another sort of outcome in 3. On bare oxides alone, it found a lower one in 4 of 7. "}], "members": [{"member": "Br", "note": "F* + HBr → Br* + HF. Its own record lists a doubt.", "r²SCAN+rVV10": 0.73, "CCSD(T) on a cluster": 0.7, "HSE06-D3(BJ)": 0.5, "rev-vdW-DF2": 0.66, "RPBE": 0.79, "ωB97M-V": 0.67}, {"member": "Cl", "note": "F* + HCl → Cl* + HF. Its own record lists a doubt.", "r²SCAN+rVV10": 0.66, "CCSD(T) on a cluster": 0.64, "HSE06-D3(BJ)": 0.48, "rev-vdW-DF2": 0.58, "RPBE": 0.7, "ωB97M-V": 0.6}, {"member": "acac", "note": "F* + Hacac → acac* + HF. acac is acetylacetonate. Its own record lists a doubt.", "r²SCAN+rVV10": 0.61, "CCSD(T) on a cluster": 0.38, "HSE06-D3(BJ)": 0.48, "rev-vdW-DF2": 0.61, "RPBE": 1.38, "ωB97M-V": 0.42}, {"member": "hfac", "note": "F* + Hhfac → hfac* + HF. hfac is hexafluoroacetylacetonate. The surface after is in the lowest form that was found with the ligand on that atom, and not the path's own. Its own record lists a doubt.", "r²SCAN+rVV10": 0.62, "rev-vdW-DF2": 0.7, "RPBE": 1.64, "HSE06-D3(BJ)": 0.63, "ωB97M-V": 0.47}], "agreement": {"margin": 0.03, "all methods but CCSD(T) on a cluster and RPBE": {"on_each_member's_sign": {"agree": 4, "disagree": 0}, "on_each_pair's_order": {"agree": 0, "disagree": 2, "too_close_to_tell": 4}}, "all methods": {"on_each_member's_sign": {"agree": 4, "disagree": 0}, "on_each_pair's_order": {"agree": 0, "disagree": 4, "too_close_to_tell": 2}}, "HSE06-D3(BJ) against r²SCAN+rVV10": {"on_each_member's_sign": {"agree": 4, "disagree": 0}, "on_each_pair's_order": {"agree": 0, "disagree": 2, "too_close_to_tell": 4}, "mean_difference": -0.133, "mean_absolute_difference_as_percent_of_the_mean_size": 21.0, "mean_absolute_difference_in_changes_between_members_as_percent_of_their_mean_size": 192.5}, "rev-vdW-DF2 against r²SCAN+rVV10": {"on_each_member's_sign": {"agree": 4, "disagree": 0}, "on_each_pair's_order": {"agree": 2, "disagree": 2, "too_close_to_tell": 2}, "mean_difference": -0.0175, "mean_absolute_difference_as_percent_of_the_mean_size": 8.8, "mean_absolute_difference_in_changes_between_members_as_percent_of_their_mean_size": 137.5}, "ωB97M-V against r²SCAN+rVV10": {"on_each_member's_sign": {"agree": 4, "disagree": 0}, "on_each_pair's_order": {"agree": 5, "disagree": 0, "too_close_to_tell": 1}, "mean_difference": -0.115, "mean_absolute_difference_as_percent_of_the_mean_size": 17.6, "mean_absolute_difference_in_changes_between_members_as_percent_of_their_mean_size": 120.0}, "RPBE against r²SCAN+rVV10": {"on_each_member's_sign": {"agree": 4, "disagree": 0}, "on_each_pair's_order": {"agree": 1, "disagree": 4, "too_close_to_tell": 1}, "mean_difference": 0.472, "mean_absolute_difference_as_percent_of_the_mean_size": 72.1, "mean_absolute_difference_in_changes_between_members_as_percent_of_their_mean_size": 912.5}, "CCSD(T) on a cluster against r²SCAN+rVV10": {"on_each_member's_sign": {"agree": 3, "disagree": 0}, "on_each_pair's_order": {"agree": 3, "disagree": 0}, "mean_difference": -0.0933, "mean_absolute_difference_as_percent_of_the_mean_size": 14.0, "mean_absolute_difference_in_changes_between_members_as_percent_of_their_mean_size": 175.0}}}]}